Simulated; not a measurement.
{"formula": "SnS2", "space_group": "P-3m1", "property": "electric field gradients and quadrupole couplings", "method": {"name": "r²SCAN+rVV10", "program": "dft", "known_error": "In our tests on 74 crystals, 83 quadrupole couplings of various elements lay typically 10% from the measured ones, and within 25% four times in five, though small ones can be far off."}, "notes": ["The gradients are for atoms at rest. Vzz is the tensor's principal value of largest size. A coupling is the size of eQVzz/h, for the isotope's tabulated quadrupole moment Q (Stone, IAEA, INDC(NDS)-0833, 2021).", "Spin–orbit coupling is left out, which can move the gradients at and beside Sn. In our tests it moved some heavy elements' by next to nothing, and Bi's in Bi₂Se₃ by over half.", "The remaining notes are on the crystal's structure and ground state.", "The gap in r²SCAN+rVV10 is typically 20 to 30% too narrow, by our tests."], "values": {"sites": {"Sn": {"Vzz_1e21_V_per_m2": 1.02, "asymmetry": 0.0}, "S": {"Vzz_1e21_V_per_m2": -4.88, "asymmetry": 0.0, "Vzz_axis": "along c", "isotope": "33S", "quadrupole_coupling_size_MHz": 8.19, "highest_NQR_line_MHz": 4.1}}}, "structure": {"cell": {"a": 3.661, "c": 5.965}, "sites": [["Sn", "1a", 0, 0, 0], ["S", "2d", "1/3", "2/3", 0.2455]], "relaxed_in": "r²SCAN+rVV10", "starting_structure": "a measured one from the Crystallography Open Database"}, "ground_state": {"method": "r²SCAN+rVV10", "program": "dft", "energy_above_hull_meV_per_atom": 0, "magnetic_order": "none"}, "notes_on_the_results": {"notes": ["By Löwdin's projections, S's p orbital along the axis of Vzz holds 1.63 electrons, and the two across it 1.46 each on average. These counts move charge from anions to cations, so they compare only between sites with like neighbours, and to about 0.03 electron. So small an imbalance says little about the gradient."]}, "run_times": {"this_property": ["r²SCAN+rVV10 single point with electric field gradients (3 atoms, 700 k-points): 7 s on 4 vCPUs (Intel Xeon).", "r²SCAN+rVV10 single point (3 atoms, 700 k-points): 4 s on 4 vCPUs (AMD EPYC).", "Together these used 44 vCPU-seconds."]}}